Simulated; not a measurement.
{"formula": "C2H8Cl2CuN4", "space_group": "C2/c", "property": "Bader charges", "method": {"name": "r²SCAN+rVV10, with Bader's analysis of the density", "program": "our DFT code", "known_error": "In our tests on over 100 crystals, our DFT code's and VASP's mean charges of an element differed by 0.01 e in the median, and by about 0.3 e at most, in perchlorates, where our DFT code's match a calculation with all the electrons."}, "notes": ["Sites are numbered by element in the order of the structure's list, and are given only where an element's atoms differ by 0.05 e or more.", "A Bader charge is not an oxidation state: in a salt it's usually smaller, and in an alloy it also counts how the atoms share the space.", "Our own script averages the atoms' charges, and gives any maximum of the density on a bond between two like atoms of a non-metal or metalloid to those atoms.", "The remaining notes are on the crystal's structure and ground state.", "r²SCAN makes azides too stable beside N₂. So an azide can seem stable though the real one would release energy by giving off N₂.", "r²SCAN binds monovalent Cu in halides too weakly against divalent Cu and the metal, by 0.3 to 0.5 eV for each Cu atom in our tests against measurement. So it makes the real CuCl, CuBr and CuI unstable, and halides with less Cu too stable.", "Without a U, the gap in r²SCAN+rVV10 of a compound with moments on an open d shell can be several times too narrow.", "r²SCAN+rVV10 can choose the wrong magnetic order, or give one to a crystal that really has none."], "values": {"mean_charges_e": {"Cu": 1.03, "C": 0.27, "N": -0.42, "H": 0.18, "Cl": -0.65}, "charges_of_unlike_sites_e": {"N1": -0.41, "N2": -0.19, "N3": 0.04, "N4": -1.11, "H1": 0.07, "H2": 0.1, "H3": 0.48, "H4": 0.07, "H5": 0.07, "H6": 0.07, "H7": 0.47, "H8": 0.08}, "mean_basin_volumes_Å3": {"Cu": 11.3, "C": 9.3, "N": 12.7, "H": 5.5, "Cl": 30.4}}, "structure": {"cell": {"a": 14.855, "b": 10.998, "c": 10.571, "beta": 120.42}, "sites": [["Cu", "8f", 0.0349, 0.1067, 0.4346], ["C", "8f", 0.1516, 0.4791, 0.8155], ["C", "8f", 0.235, 0.3637, 0.2401], ["N", "8f", 0.0425, 0.0746, 0.9604], ["N", "8f", 0.0827, 0.148, 0.9189], ["N", "8f", 0.1212, 0.2165, 0.8801], ["N", "8f", 0.1752, 0.3902, 0.3142], ["H", "8f", 0.1051, 0.469, 0.8678], ["H", "8f", 0.1088, 0.4455, 0.7033], ["H", "8f", 0.1063, 0.3419, 0.2621], ["H", "8f", 0.1871, 0.3881, 0.1249], ["H", "8f", 0.1938, 0.0822, 0.7096], ["H", "8f", 0.2248, 0.4299, 0.8777], ["H", "8f", 0.2159, 0.3598, 0.4208], ["H", "8f", 0.2538, 0.2674, 0.2516], ["Cl", "8f", 0.0385, 0.31, 0.4629], ["Cl", "8f", 0.1441, 0.1049, 0.3439]], "relaxed_in": "r²SCAN+rVV10", "starting_structure": "a measured one from the Crystallography Open Database"}, "ground_state": {"method": "r²SCAN+rVV10", "program": "our DFT code", "energy_above_hull_meV_per_atom": 278, "magnetic_order": "antiferromagnetic"}, "notes_on_the_results": {"notes": ["The remaining notes are on the crystal's structure and ground state.", "Its volume ends 6% smaller than in the measured structure from which it began. The calculation leaves out thermal and zero-point expansion."]}, "run_times": {"this_property": ["Our DFT code, r²SCAN+rVV10 single point with Bader charges (68 atoms, 60 k-points, spin-polarised): 2.5 min on 16 vCPUs (AMD EPYC)."]}}